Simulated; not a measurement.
{"series": "decomposition of an adsorbed fragment, as the reaction changes (crystal: AlN; face: (11-20); cover of the other sites: none; site: two bonded surface atoms; other atom's group: H)", "what_changes": "the reaction", "about": "These values are gathered from the members' own records, and the series may have further members that aren't given here. A pair of members is compared in the methods that have both. The methods disagree on it if two put it in opposite orders, each by more than any stated margin, and it's otherwise too close to tell if one is within that margin. Signs are counted likewise. A percentage is null where the mean size is within the margin. Agreement between methods doesn't show that they're right.", "quantities": [{"quantity": "the barrier from the lowest earlier minimum on the surface to the saddle, in eV", "methods_and_checks": ["Plane-wave PAW DFT on slabs in VASP 6.6.1, with no zero-point terms. A learned potential proposed the structures, r²SCAN+rVV10 converged them, and any other method is a single point on those. This sort of step missed our check against measurements. Against a barrier that we estimated from the measured lifetime of SiH₃ on Si(001) and an assumed prefactor, with zero-point terms added and the lowest of our mechanisms, r²SCAN+rVV10 was 0.34 eV too low (36% of its size). On the same structures the error was 0.34 eV (37%) in HSE06-D3(BJ), 0.53 eV (56%) in rev-vdW-DF2, 0.40 eV (43%) in RPBE. These checks, and any counts of repeated searches, are from calculations in our DFT code, another code. On our DFT code's structures for 81 cases, VASP's barriers and energies differed from that code's by a mean 0.016 eV in r²SCAN+rVV10 (1.4% of their mean size), by 0.009 eV or less in HSE06-D3(BJ) and RPBE (under 1%), and by 0.031 eV in rev-vdW-DF2 (3%). In the 38 quickest of 64 cases that were repeated whole, r²SCAN+rVV10's values differed by a median 0.013 eV (1%). But three of those searches ended with another path or site, and had values up to fourfold, or 1.5 eV, apart. RPBE has no dispersion term, so can put a state that dispersion binds, as it does a large adsorbed molecule, far too high. The methods' agreement is therefore also counted without it."], "members": [{"member": "NH₂* → NH* + H*, at two bonded surface atoms (Al–NH₂ and N–H)", "r²SCAN+rVV10": 1.79, "HSE06-D3(BJ)": 1.81, "rev-vdW-DF2": 1.67, "RPBE": 1.79}, {"member": "OH* → O* + H*, at two bonded surface atoms (Al–OH and N–H)", "r²SCAN+rVV10": 1.37, "HSE06-D3(BJ)": 1.4, "rev-vdW-DF2": 1.26, "RPBE": 1.38}], "agreement": {"margin": 0.03, "all methods but RPBE": {"on_each_member's_sign": {"agree": 2, "disagree": 0}, "on_each_pair's_order": {"agree": 1, "disagree": 0}}, "all methods": {"on_each_member's_sign": {"agree": 2, "disagree": 0}, "on_each_pair's_order": {"agree": 1, "disagree": 0}}, "HSE06-D3(BJ) against r²SCAN+rVV10": {"on_each_member's_sign": {"agree": 2, "disagree": 0}, "on_each_pair's_order": {"agree": 1, "disagree": 0}, "mean_difference": 0.025, "mean_absolute_difference_as_percent_of_the_mean_size": 1.6, "mean_absolute_difference_in_changes_between_members_as_percent_of_their_mean_size": 2.4}, "rev-vdW-DF2 against r²SCAN+rVV10": {"on_each_member's_sign": {"agree": 2, "disagree": 0}, "on_each_pair's_order": {"agree": 1, "disagree": 0}, "mean_difference": -0.115, "mean_absolute_difference_as_percent_of_the_mean_size": 7.3, "mean_absolute_difference_in_changes_between_members_as_percent_of_their_mean_size": 2.4}, "RPBE against r²SCAN+rVV10": {"on_each_member's_sign": {"agree": 2, "disagree": 0}, "on_each_pair's_order": {"agree": 1, "disagree": 0}, "mean_difference": 0.005, "mean_absolute_difference_as_percent_of_the_mean_size": 0.3, "mean_absolute_difference_in_changes_between_members_as_percent_of_their_mean_size": 2.4}}}, {"quantity": "the largest rise on the whole way from the reactants to the products, any desorption included, in eV", "methods_and_checks": ["Plane-wave PAW DFT on slabs in VASP 6.6.1, with no zero-point terms. A learned potential proposed the structures, r²SCAN+rVV10 converged them, and any other method is a single point on those. This sort of step missed our check against measurements. Against a barrier that we estimated from the measured lifetime of SiH₃ on Si(001) and an assumed prefactor, with zero-point terms added and the lowest of our mechanisms, r²SCAN+rVV10 was 0.34 eV too low (36% of its size). On the same structures the error was 0.34 eV (37%) in HSE06-D3(BJ), 0.53 eV (56%) in rev-vdW-DF2, 0.40 eV (43%) in RPBE. These checks, and any counts of repeated searches, are from calculations in our DFT code, another code. On our DFT code's structures for 81 cases, VASP's barriers and energies differed from that code's by a mean 0.016 eV in r²SCAN+rVV10 (1.4% of their mean size), by 0.009 eV or less in HSE06-D3(BJ) and RPBE (under 1%), and by 0.031 eV in rev-vdW-DF2 (3%). In the 38 quickest of 64 cases that were repeated whole, r²SCAN+rVV10's values differed by a median 0.013 eV (1%). But three of those searches ended with another path or site, and had values up to fourfold, or 1.5 eV, apart. RPBE has no dispersion term, so can put a state that dispersion binds, as it does a large adsorbed molecule, far too high. The methods' agreement is therefore also counted without it."], "members": [{"member": "NH₂* → NH* + H*, at two bonded surface atoms (Al–NH₂ and N–H)", "r²SCAN+rVV10": 1.79, "HSE06-D3(BJ)": 1.81, "rev-vdW-DF2": 1.67, "RPBE": 1.79}, {"member": "OH* → O* + H*, at two bonded surface atoms (Al–OH and N–H)", "r²SCAN+rVV10": 1.37, "HSE06-D3(BJ)": 1.4, "rev-vdW-DF2": 1.26, "RPBE": 1.38}], "agreement": {"margin": 0.03, "all methods but RPBE": {"on_each_member's_sign": {"agree": 2, "disagree": 0}, "on_each_pair's_order": {"agree": 1, "disagree": 0}}, "all methods": {"on_each_member's_sign": {"agree": 2, "disagree": 0}, "on_each_pair's_order": {"agree": 1, "disagree": 0}}, "HSE06-D3(BJ) against r²SCAN+rVV10": {"on_each_member's_sign": {"agree": 2, "disagree": 0}, "on_each_pair's_order": {"agree": 1, "disagree": 0}, "mean_difference": 0.025, "mean_absolute_difference_as_percent_of_the_mean_size": 1.6, "mean_absolute_difference_in_changes_between_members_as_percent_of_their_mean_size": 2.4}, "rev-vdW-DF2 against r²SCAN+rVV10": {"on_each_member's_sign": {"agree": 2, "disagree": 0}, "on_each_pair's_order": {"agree": 1, "disagree": 0}, "mean_difference": -0.115, "mean_absolute_difference_as_percent_of_the_mean_size": 7.3, "mean_absolute_difference_in_changes_between_members_as_percent_of_their_mean_size": 2.4}, "RPBE against r²SCAN+rVV10": {"on_each_member's_sign": {"agree": 2, "disagree": 0}, "on_each_pair's_order": {"agree": 1, "disagree": 0}, "mean_difference": 0.005, "mean_absolute_difference_as_percent_of_the_mean_size": 0.3, "mean_absolute_difference_in_changes_between_members_as_percent_of_their_mean_size": 2.4}}}, {"quantity": "the reaction energy, in eV", "methods_and_checks": ["Plane-wave PAW DFT on slabs in VASP 6.6.1, with no zero-point terms. A learned potential proposed the structures, r²SCAN+rVV10 converged them, and any other method is a single point on those. This sort of step missed our check against measurements. Against a barrier that we estimated from the measured lifetime of SiH₃ on Si(001) and an assumed prefactor, with zero-point terms added and the lowest of our mechanisms, r²SCAN+rVV10 was 0.34 eV too low (36% of its size). On the same structures the error was 0.34 eV (37%) in HSE06-D3(BJ), 0.53 eV (56%) in rev-vdW-DF2, 0.40 eV (43%) in RPBE. These checks, and any counts of repeated searches, are from calculations in our DFT code, another code. On our DFT code's structures for 81 cases, VASP's barriers and energies differed from that code's by a mean 0.016 eV in r²SCAN+rVV10 (1.4% of their mean size), by 0.009 eV or less in HSE06-D3(BJ) and RPBE (under 1%), and by 0.031 eV in rev-vdW-DF2 (3%). In the 38 quickest of 64 cases that were repeated whole, r²SCAN+rVV10's values differed by a median 0.013 eV (1%). But three of those searches ended with another path or site, and had values up to fourfold, or 1.5 eV, apart. RPBE has no dispersion term, so can put a state that dispersion binds, as it does a large adsorbed molecule, far too high. The methods' agreement is therefore also counted without it."], "members": [{"member": "NH₂* → NH* + H*, at two bonded surface atoms (Al–NH₂ and N–H)", "r²SCAN+rVV10": 1.61, "HSE06-D3(BJ)": 1.61, "rev-vdW-DF2": 1.51, "RPBE": 1.6}, {"member": "OH* → O* + H*, at two bonded surface atoms (Al–OH and N–H)", "r²SCAN+rVV10": 1.23, "HSE06-D3(BJ)": 1.25, "rev-vdW-DF2": 1.13, "RPBE": 1.23}], "agreement": {"margin": 0.03, "all methods but RPBE": {"on_each_member's_sign": {"agree": 2, "disagree": 0}, "on_each_pair's_order": {"agree": 1, "disagree": 0}}, "all methods": {"on_each_member's_sign": {"agree": 2, "disagree": 0}, "on_each_pair's_order": {"agree": 1, "disagree": 0}}, "HSE06-D3(BJ) against r²SCAN+rVV10": {"on_each_member's_sign": {"agree": 2, "disagree": 0}, "on_each_pair's_order": {"agree": 1, "disagree": 0}, "mean_difference": 0.01, "mean_absolute_difference_as_percent_of_the_mean_size": 0.7, "mean_absolute_difference_in_changes_between_members_as_percent_of_their_mean_size": 5.3}, "rev-vdW-DF2 against r²SCAN+rVV10": {"on_each_member's_sign": {"agree": 2, "disagree": 0}, "on_each_pair's_order": {"agree": 1, "disagree": 0}, "mean_difference": -0.1, "mean_absolute_difference_as_percent_of_the_mean_size": 7.0, "mean_absolute_difference_in_changes_between_members_as_percent_of_their_mean_size": 0.0}, "RPBE against r²SCAN+rVV10": {"on_each_member's_sign": {"agree": 2, "disagree": 0}, "on_each_pair's_order": {"agree": 1, "disagree": 0}, "mean_difference": -0.005, "mean_absolute_difference_as_percent_of_the_mean_size": 0.4, "mean_absolute_difference_in_changes_between_members_as_percent_of_their_mean_size": 2.6}}}]}